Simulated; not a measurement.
{"formula": "SrTaON2", "space_group": "C2/m", "property": "spin–orbit splittings at the band edges", "method": {"name": "r²SCAN with spin–orbit coupling", "program": "dft", "known_error": "In our tests on 11 semiconductors with no atom heavier than tellurium, r²SCAN's split-off energies were typically 5% under the measured ones (in Carrier and Wei, arXiv:cond-mat/0403409), while its gaps are usually too narrow, and its spin splittings have had only one test against measurement (Sakano et al., arXiv:1205.3005)."}, "notes": ["The bands, and so the gap, were made self-consistent with spin–orbit coupling, with no atom moved.", "The crystal has an inversion, which with time reversal keeps every level twofold, so no band's spins are split.", "Coordinates of k are in the reciprocal axes of the conventional cell.", "The remaining notes are on the crystal's structure and ground state.", "The gap in r²SCAN is typically 20 to 30% too narrow, by our tests."], "values": {"r²SCAN_gap_without_the_coupling_eV": 2.32, "r²SCAN_gap_with_the_coupling_eV": 2.31, "valence_top_at": "near k = (0.26, 0.3, −0.04)", "conduction_bottom_at": "zone-boundary point k = (1, 0, 0)", "valence_spin_splitting_meV": 0, "valence_spin_splitting_coefficient_α_eV_Å": 0, "conduction_spin_splitting_meV": 0, "conduction_spin_splitting_coefficient_α_eV_Å": 0}, "structure": {"cell": {"a": 15.032, "b": 3.654, "c": 6.086, "beta": 107.85}, "sites": [["Sr", "4i", 0.0824, 0, 0.2944], ["Ta", "4i", 0.3416, 0, 0.1009], ["O", "4i", 0.3798, 0, 0.4242], ["N", "4i", 0.1947, 0, 0.0484], ["N", "4i", 0.463, 0, 0.0422]], "relaxed_in": "r²SCAN", "starting_structure": "a calculated one from the Open Quantum Materials Database"}, "ground_state": {"method": "r²SCAN", "program": "dft", "energy_above_hull_meV_per_atom": 95, "magnetic_order": "none"}, "notes_on_the_results": {"notes": ["Without the coupling, neither edge is a threefold level that lies clear of the other bands, so no split-off energy is given."]}, "run_times": {"this_property": ["r²SCAN+SOC single point with band energies (10 atoms, 60 k-points, with a search for the band edges over many further k-points): 9 s on 16 vCPUs (AMD EPYC)."]}}